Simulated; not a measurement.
{"formula": "LiTlPo", "space_group": "P4/nmm", "property": "refractive index and optical absorption", "method": {"name": "r²SCAN with spin–orbit coupling, by independent particles, with the shift that would give HSE06's gap without the coupling, and without excitons, local fields or phonons", "program": "dft", "known_error": "In our tests it missed 15 measured gaps of compounds of Tl, Pb or Bi by 0.4 eV on average, mostly too low, and eight refractive indices were 4% too high."}, "notes": ["Each transition is smeared by 0.1 eV, which limits how well an onset is placed.", "The remaining notes are on the crystal's structure and ground state.", "Nearly all the compounds of Po from which the hull is built are copies of like elements' compounds, so a missing competing phase is likelier than usual.", "The ground state's two gaps alone don't show whether spin–orbit coupling has inverted the bands.", "Without spin–orbit coupling, the gap in r²SCAN+rVV10 of a compound of Pb, Bi or Po can be far wider than the real one, as it is in PbTe and Bi₂Te₃.", "With spin–orbit coupling a gap in r²SCAN+rVV10 is usually too narrow, unless the bands are inverted, so it needn't be nearer the real one than the gap without."], "values": {"refractive_index_at_long_wavelengths": 3.82, "electronic_permittivity": 14.6, "refractive_index_at_589_nm": 4.09, "refractive_index_at_589_nm_by_polarisation": {"across c": 3.97, "along c": 4.32}, "birefringence_at_long_wavelengths": 0.001, "birefringence_at_589_nm": 0.353, "abbe_number": null, "onset_of_direct_absorption_at_1_per_μm_eV": 1.14, "onset_above_band_gap_eV": 0.4, "onset_of_direct_absorption_at_10_per_μm_eV": 1.38, "direct_absorption_at_589_nm_per_μm": 49, "efficiency_of_an_ideal_solar_cell_0.5_μm_thick_by_direct_absorption_percent": 17.8}, "structure": {"origin_choice": 2, "cell": {"a": 4.886, "c": 7.477}, "sites": [["Li", "2a", 0.75, 0.25, 0], ["Tl", "2c", 0.25, 0.25, 0.3328], ["Po", "2c", 0.25, 0.25, 0.7862]], "relaxed_in": "r²SCAN+rVV10", "starting_structure": "a guess, made by putting other elements into another crystal's structure, with its cell estimated from like compounds, by learned potentials and a fit to DFT's volumes"}, "ground_state": {"method": "r²SCAN+rVV10", "program": "dft", "energy_above_hull_meV_per_atom": 8, "magnetic_order": "none"}, "notes_on_the_results": {"notes": ["Every transition is moved up by 0.09 eV, which without the coupling would make the least direct gap 1.67 eV, as in HSE06. The coupling narrows r²SCAN's least direct gap by 0.53 eV, to 1.04 eV, which the shift makes 1.14 eV. It narrows r²SCAN's band gap by 0.38 eV, and the same change turns the 1.12 eV in HSE06 into 0.74 eV.", "Up to 8 eV, the mean ε₂, smoothed by 0.1 eV, has peaks of 19 at 2.6 eV and 5.6 at 6.0 eV.", "Light of 589 nm lies above the direct gap, so the index there is the real part of a complex one, which we haven't tested and which can change fast with the wavelength. The mean index doesn't rise from 656 nm to 486, where it is 4.53 and 3.62, so it has no Abbe number.", "Sunlight (AM1.5G) offers 58.6 mA/cm² above the band gap of 0.74 eV, of which a film 500 nm thick on a mirror, with no reflection at its front, absorbs 42.9 by direct transitions. With only the radiative loss of a perfect absorber with that gap, a film's efficiency would be 17.8%. With so indirect a gap a real film also absorbs with a phonon's help, as silicon does, and could be far more efficient.", "Without the coupling, by the same functional and shift, absorption would reach 1 per μm at 1.67 eV, which is 0.55 eV above its band gap of 1.12 eV; at 589 nm the absorption would be 18 per μm and the index 4.95; a film's efficiency would be 17.3%."]}, "run_times": {"this_property": ["r²SCAN single point, 2 runs (6 atoms): 2 s (75 k-points) and 4 s (216 k-points) on 4 vCPUs (AMD EPYC).", "r²SCAN single point with band energies, 4 runs (6 atoms, 75 k-points): from 4 s (bands at 41 k-points) to 9 s (bands at 44 k-points) on 4 vCPUs, summing to 23 s.", "HSE06 single point with band energies (6 atoms, 108 k-points, bands at 8 k-points): 45 s on 16 vCPUs (AMD EPYC).", "r²SCAN+SOC single point with band energies (6 atoms, 75 k-points, with a search for the band edges over many further k-points): 1.8 min on 16 vCPUs (Intel Xeon).", "r²SCAN+SOC single point with independent-particle optics (6 atoms, 245 k-points, 15,680-point k-mesh for the optics, 64 empty bands): 17 min on 32 vCPUs (AMD EPYC).", "r²SCAN single point with independent-particle optics (6 atoms, 245 k-points, 15,680-point k-mesh for the optics, 32 empty bands): 4.6 min on 16 vCPUs (Intel Xeon).", "r²SCAN single point with independent-particle optics (6 atoms, 96 k-points, 32 empty bands, k·p interpolation between the k-points): 2.7 min on 4 vCPUs (Intel Xeon).", "Together these used 11 vCPU-hours."]}}